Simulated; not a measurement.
{"formula": "Sr2B5O9(OH)·H2O", "space_group": "P1", "property": "point defect", "of": {"defect": "F on O's site", "site": ["O", "1a", 0.8507, 0.2111, 0.2076]}, "method": {"name": "r²SCAN supercell at one k-point, searched from several starting structures in PBEsol, corrected for its size, and set against HSE06's band edges", "program": "VASP 6.6.1, with our DFT code for the band edges and the permittivity, and pydefect 0.10.1 for the correction"}, "notes": ["Charges from +1 to −1 were calculated, in a supercell of 126 atoms whose images lie 11.2 Å apart. There, at one mean-value k-point, away from Γ, VASP relaxed 14 defect structures with PBEsol, and then, with r²SCAN, the best at each charge that the defect held. A relaxation stops, often at its first step in the second functional, once it is predicted to gain under 4 meV more in the first or 8 meV in the second, and that gain is counted. One that runs out of steps may have up to 50 meV left. The size correction (after Kumagai and Oba) uses a static permittivity of 6.6 to 8.7 by axis. Of three sites it is on the one that is lowest at a charge of +1, by 0.36 and 0.38 eV in PBEsol. Its other charges were started only there, and on another site its levels may differ. Of the 22 sites that O has, only three were calculated.", "The remaining notes are on the crystal's structure and ground state.", "The gap in r²SCAN is typically 20 to 30% too narrow, by our tests."], "caution": "Some of these results are doubtful; see the notes after them.", "structure": {"cell": {"a": 6.495, "b": 6.512, "c": 11.329, "alpha": 88.33, "beta": 86.12, "gamma": 61.37}, "sites": [["Sr", "1a", 0, 0, 0], ["Sr", "1a", 0.0033, 0.813, 0.4759], ["Sr", "1a", 0.4132, 0.9532, 0.6879], ["Sr", "1a", 0.4126, 0.4544, 0.1946], ["H", "1a", 0.925, 0.6468, 0.7259], ["H", "1a", 0.9633, 0.2597, 0.2273], ["H", "1a", 0.8685, 0.2076, 0.7617], ["H", "1a", 0.8976, 0.7481, 0.2353], ["H", "1a", 0.9232, 0.9395, 0.7349], ["H", "1a", 0.9198, 1.0316, 0.233], ["B", "1a", 0.3119, 0.3432, 0.9563], ["B", "1a", 0.353, 0.1617, 0.4163], ["B", "1a", 0.4028, 0.4138, 0.7477], ["B", "1a", 0.4158, 0.9181, 0.2393], ["B", "1a", 0.4949, 0.6029, 0.9089], ["B", "1a", 0.493, 0.4109, 0.5218], ["B", "1a", 0.5301, 0.9153, 0.0144], ["B", "1a", 0.5754, 0.7247, 0.4329], ["B", "1a", 0.8715, 0.5236, 0.9949], ["B", "1a", 0.9055, 0.3313, 0.4746], ["O", "1a", 0.0163, 0.7919, 0.2487], ["O", "1a", 0.0963, 0.3571, 0.0148], ["O", "1a", 0.1381, 0.1691, 0.4789], ["O", "1a", 0.3097, 0.3139, 0.8276], ["O", "1a", 0.3185, 0.5623, 0.9772], ["O", "1a", 0.3363, 0.1367, 0.2852], ["O", "1a", 0.3727, 0.372, 0.4266], ["O", "1a", 0.3987, 0.3584, 0.6333], ["O", "1a", 0.4004, 0.881, 0.1228], ["O", "1a", 0.4413, 0.8475, 0.9156], ["O", "1a", 0.441, 0.6571, 0.5192], ["O", "1a", 0.497, 0.5499, 0.7811], ["O", "1a", 0.5033, 0.7252, 0.3109], ["O", "1a", 0.5109, 0.1457, 0.0079], ["O", "1a", 0.5511, 0.9525, 0.4603], ["O", "1a", 0.7306, 0.4449, 0.9512], ["O", "1a", 0.7499, 0.2541, 0.5118], ["O", "1a", 0.7867, 0.7529, 0.0234], ["O", "1a", 0.8305, 0.5535, 0.4344], ["O", "1a", 0.8507, 0.2111, 0.2076], ["O", "1a", 0.8512, 0.7934, 0.6846], ["O", "1a", 0.9887, 0.0471, 0.7706]], "relaxed_in": "r²SCAN", "starting_structure": "a measured one from the Crystallography Open Database"}, "values": {"host_band_gap_eV": 6.95, "stable_charges": [1, -1], "transition_levels": [{"charges": "+1/-1", "above_valence_band_eV": 3.8, "below_conduction_band_eV": 3.16}], "formation_energy_with_fermi_level_at_valence_band_top_eV": {"+1": -1.76, "-1": 5.84}, "formation_energy_with_fermi_level_in_mid_gap_eV": 1.72, "growth_for_these_energies": {"favours_the_defect": "most", "chemical_potentials_from_elements_at_0_K_eV": {"F": -3.53, "O": -1.76}, "in_equilibrium_with": ["H₂ gas at 1000 K and 1 bar", "solid SrB₃O₄(OH)₃ (structure by analogy)", "solid SrF₂ from the Materials Project", "solid Sr₂B₈O₁₃(OH)₂ (structure by analogy)"]}}, "ground_state": {"method": "r²SCAN", "program": "our DFT code", "energy_above_hull_meV_per_atom": 0, "magnetic_order": "none"}, "notes_on_the_results": {"notes": ["Aligned by the mean electrostatic potential, HSE06's valence-band top lies 0.86 eV below r²SCAN's, and its conduction-band bottom 0.36 eV above r²SCAN's, whose gap is 5.73 eV with the supercell's settings. Unless it is said below, a deep level stays put while those edges move, so its depth changes by that edge's shift.", "The level (+1/−1) takes more than one electron at once (negative U), and there the charge 0 lies 1.51 eV higher.", "At a charge of +1, it has 2 H at 1.49 to 1.68 Å, where O had 2 H at 0.97 to 1.07 Å, and one H atom has moved 1.0 Å away from the defect's site. At a charge of −1, it has 1 B at 1.58 Å, 1 H at 2.27 Å and 1 Sr at 2.40 Å, where O had 2 H at 0.97 to 1.07 Å and 1 Sr at 2.52 Å (of which 1 H is now 2.42 Å away), and lies 1.5 Å off the site, and one H atom has moved 1.3 Å off its site.", "With the Fermi level at the valence-band top, the formation energy is 3.55 eV at a charge of 0. By these runs that charge is never stable.", "F₂, H₂ and O₂ are taken as no richer than at 1000 K and 1 bar, and all else is at 0 K. With the Fermi level less than 1.76 eV above the valence-band top, or less than 1.12 eV below the conduction-band bottom, its energy is below zero, so it would form until it had pushed the Fermi level back. The supercell's shape and volume were held, and the strain around this F reaches its images, so the formation energies may be too high or too low.", "Only the nearest neighbours are listed, so longer bonds may be left out. HSE06 often makes so wide a gap too narrow, by a few tenths of an eV or, in the widest, by over 2 eV, so levels may lie further from one edge or both than is given, and one just inside the true gap may be missed. The edges' error also passes into the formation energies of charged states, and of those with a shallow or localised carrier.", "Another form of this crystal is 4 meV per atom lower, so this one may be unstable to a distortion that this supercell can't hold."], "on_the_method": {"known_error": "Twenty donors' levels were 0.15 eV from measured ones on average, but the seven deeper than 0.1 eV were 0.4 off and the worst 1.4; formation energies were 0.5 eV off for Schottky and Frenkel pairs, nearly all in halides, and a like calculation of neutral oxygen vacancies was 0.8 eV off."}}, "run_times": {"this_property": ["Our DFT code, r²SCAN single point (42 atoms, 24 k-points): 6 s on 16 vCPUs (AMD EPYC).", "Our DFT code, HSE06 single point with band energies (42 atoms, 18 k-points, bands at 2 k-points): 2.1 min on 16 vCPUs (AMD EPYC).", "Our DFT code, r²SCAN single point with band energies (42 atoms, 60 k-points, bands at 4 k-points): 10 s on 16 vCPUs (AMD EPYC).", "Our DFT code, r²SCAN DFPT Γ-point phonons, permittivity and Born charges with their ground state (42 atoms, 24 k-points, further k-points of its own for the field's response): 2.0 min on 16 vCPUs (AMD EPYC).", "pydefect, finite-size charge corrections, 13 runs: 2 to 3 s each on 4 vCPUs (AMD EPYC), summing to 29 s.", "Its runs, timed or not, include those on the perfect crystal, and any on an element, but not those behind its hull of competing phases."]}}